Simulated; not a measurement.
{"formula": "CaPdZn2", "space_group": "Cmcm", "property": "orbital make-up of the electronic states", "method": {"name": "r²SCAN, with Löwdin's projections of the states", "program": "our DFT code", "known_error": "In our tests on 61 crystals, our DFT code and VASP agreed within 0.05 eV on a centre and 1 point on a share nine times in ten, but another choice of orbitals often changes a share by 10 to 60% of itself, and typically moves a centre by 0.1 eV, or by 0.3 for an early metal's d and 0.7 for a metal's p."}, "notes": ["Our DFT code projects the states on free atoms' orbitals, made orthogonal by Löwdin's method, and our own script averages over energy, so counts and shares are approximate.", "A shell's centre is the mean energy of the middle 80% of its filled states, over all its element's atoms, and its marks are the means around their 10% and 90% points. Its count includes its share of the bonds, so a formally empty shell has one too.", "In our tests against measurement (in arXiv:1505.05245 and arXiv:2007.11150), r²SCAN put the d states of Zn and Cd 1.6 to 3.2 eV too high.", "Energies are from the Fermi level, and states are counted down to −12 eV, or −17 for Zn 3d. A shell may have gaps between its marks, so its centre is a mean and needn't be a level. Weight in a distant band can pull a mark far out, and the centre too.", "Densities of states are of both spins, and are converged to about 5%, except beside narrow peaks and in dips. Those at the Fermi level are averaged over about 0.1 eV, so beside a steep edge they take in its tail.", "The empty d shell of Ca is projected on for the shares, and not for the counts.", "The d shell of Ca is wide enough to take in part of the neighbours' states, so its weight at the Fermi level can be too high."], "caution": "Some of these results are doubtful; see the notes after them.", "values": {"filled_shells": {"Pd 4d": {"electrons_per_atom": 9.7, "centre_eV": -3.28, "lower_mark_eV": -4.6, "upper_mark_eV": -2.3}, "Zn 3d": {"electrons_per_atom": 10.0, "centre_eV": -7.39, "lower_mark_eV": -7.7, "upper_mark_eV": -7.1}}, "states_at_the_fermi_level_per_eV_per_atom": 0.47, "mean_states_per_eV_per_atom_in_ranges_from_the_fermi_level": {"−1.5 to 0 eV": 0.35, "−0.3 to 0 eV": 0.38, "0 to 0.3 eV": 0.51, "0 to 1.5 eV": 0.47}, "shares_at_the_fermi_level_percent": {"Ca 3d": 28, "Pd 4d": 7, "Zn 3d": 1, "the rest": 64}, "states_at_the_fermi_level_per_eV_per_atom_of_its_element": {"Ca 3d": 0.52, "Pd 4d": 0.14, "Zn 3d": 0.006}}, "structure": {"cell": {"a": 4.297, "b": 9.957, "c": 7.003}, "sites": [["Ca", "4c", 0, 0.0738, 0.25], ["Pd", "4c", 0, 0.7855, 0.25], ["Zn", "8f", 0, 0.362, 0.061]], "relaxed_in": "r²SCAN", "starting_structure": "a calculated one from the Alexandria database"}, "ground_state": {"method": "r²SCAN", "program": "our DFT code", "energy_above_hull_meV_per_atom": 24, "magnetic_order": "none"}, "notes_on_the_results": {"notes": ["Within 1.5 eV of the Fermi level the density of states, per eV and atom and averaged over about 0.1 eV, is highest (0.53) at +0.15 eV. Within 1.5 eV of the Fermi level it is lowest (0.30) at −0.45 eV.", "The rest of the states lies in shells that aren't named, such as most elements' outer s, or in no orbital, as between the atoms. At the Fermi level it is so large that the named shells are a poor description. Most metals' empty p shells aren't projected on, so their neighbours' counts and shares take in part of that weight.", "The remaining notes are on the crystal's structure and ground state.", "Another structure of this formula, one built by analogy with a form of CaPdCd₂, in space group Pnma, lies 14 meV per atom below the crystal."]}, "run_times": {"this_property": ["Our DFT code, r²SCAN single point with density of states, 2 runs (8 atoms, 405 k-points, 2,890-point k-mesh for the density of states): 23 s each on 16 vCPUs (AMD EPYC).", "Of these, the runs added for the analysis of the shells (methods run: r²SCAN) used 6.1 vCPU-minutes.", "Of these, the runs added for the analysis of the Fermi level (methods run: r²SCAN) used 6.1 vCPU-minutes.", "A calculation may also rest on runs that weren't added for it."]}}